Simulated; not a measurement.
{"formula": "Ba2MgF6", "space_group": "I4/mmm", "property": "band gap", "method": {"name": "HSE06, without phonons or spin–orbit coupling, but for the values that name the coupling", "program": "dft"}, "notes": ["Coordinates of k are in the reciprocal axes of the conventional cell."], "values": {"band_gap_eV": 9.0, "gap_type": "indirect", "valence_top_at": "Γ", "conduction_bottom_at": "zone-boundary point k = (0, 0, 1)", "least_direct_gap_eV": 9.03, "least_direct_gap_at": "zone-boundary point k = (0, 0, 1)", "band_gap_with_spin_orbit_eV": 8.97}, "structure": {"cell": {"a": 4.034, "c": 16.385}, "sites": [["Ba", "4e", 0, 0, 0.3495], ["Mg", "2a", 0, 0, 0], ["F", "4c", 0, 0.5, 0], ["F", "4d", 0, 0.5, 0.25], ["F", "4e", 0, 0, 0.1174]], "relaxed_in": "r²SCAN", "starting_structure": "a calculated one, made by putting other elements into a structure from the Materials Project or the Crystallography Open Database and relaxing it with the learned potential PET-OMat"}, "ground_state": {"method": "r²SCAN", "program": "dft", "energy_above_hull_meV_per_atom": 7, "band_gap_eV": 7.63, "magnetic_order": "none"}, "notes_on_the_results": {"notes": ["The gap with spin–orbit coupling is HSE06's, less the 0.03 eV that the coupling takes from the gap in r²SCAN on this structure."], "on_the_method": {"known_error": "In our tests on 19 halides to which it gave over 6 eV, HSE06 was 2 eV narrower than the measured gap on average."}}, "run_times": {"this_property": ["HSE06 single point with band energies (9 atoms, 75 k-points, bands at 5 k-points): 18 s on 16 vCPUs (AMD EPYC).", "r²SCAN+SOC single point with band energies (9 atoms, 64 k-points, with a search for the band edges over many further k-points): 10 s on 16 vCPUs (AMD EPYC).", "Together these used 7.5 vCPU-minutes.", "Of these, the runs added for a study of the band edges with spin–orbit coupling (methods run: r²SCAN+SOC) used 2.7 vCPU-minutes.", "A calculation may also rest on runs that weren't added for it."]}}